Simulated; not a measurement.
{"formula": "Sr2In3Al", "space_group": "P3m1", "property": "optical response and colour of a metal", "method": {"name": "r²SCAN", "program": "dft", "known_error": "In our tests on 21 metals, its reflectance near 633 nm missed the measured one by 4 percentage points in the median, but by 19 to 28 in copper, TiN and AuAl₂, and in an earlier test by 38 in VN."}, "notes": ["The spectrum is that of independent particles, without local fields or spin–orbit coupling. The free electrons' damping isn't calculated, but taken as 0.1 eV. The transitions between bands are smeared by 0.1 eV, and their lifetimes, which would smooth peaks and dips, are left out.", "A reflectance is a flat surface's at normal incidence, and the colour is that of its mirror reflection in daylight. They and ε are means over polarisations. The film is free-standing and has that mean ε, and the sunlight is AM1.5G. The sphere is far smaller than the wavelength, and a value for a range is a mean over photon energy.", "The lowest plasmon is taken as the first energy at which ε₁ rises through zero with an ε₂ under 2, or under 5 if that zero is sharp. The strongest peak of energy loss can lie far higher. Over 8 eV ε₁ often grazes zero, so the plasmon can be many eV wide, and another zero could have counted. Its energy hasn't been tested against measurement."], "values": {"unscreened_plasma_energy_of_free_electrons_eV": 1.52, "least_unscreened_plasma_energy_over_polarisations_eV": 1.08, "polarisation_of_plasmon_and_onset": "across c", "lowest_plasmon_eV": 11.12, "interband_onset_eV": null, "reflectance_percent": {"450 nm": 61, "550 nm": 68, "633 nm": 70, "650 nm": 70}, "permittivity_at_633_nm": {"ε1": -11, "ε2": 42}, "interband_ε2": {"0.5 eV": 6.6, "0.75 eV": 3.3, "1 eV": 12, "1.25 eV": 21, "1.5 eV": 32, "2 eV": 39, "3 eV": 14, "5 eV": 3.3}, "plasmonic_quality_−ε1/ε2_at_633_nm": 0.26, "colour_CIELAB": {"L*": 86, "a*": 0, "b*": 5, "C*": 5}, "sunlight_absorbed_by_an_opaque_piece_percent": 40, "daylight_through_a_10_nm_film_percent": 15, "width_of_hyperbolic_range_eV": 0.0, "absorption_of_a_small_sphere_in_water_um2_per_um3": {"400 to 700 nm": 12, "700 to 1350 nm": 1.5}, "mean_interband_ε2_from_800_to_2500_nm": 15}, "structure": {"cell": {"a": 4.964, "c": 8.06}, "sites": [["Sr", "1a", 0, 0, 0], ["Sr", "1a", 0, 0, 0.4952], ["In", "1b", "1/3", "2/3", 0.2115], ["In", "1b", "1/3", "2/3", 0.7934], ["In", "1c", "2/3", "1/3", 0.6951], ["Al", "1c", "2/3", "1/3", 0.297]], "relaxed_in": "r²SCAN", "starting_structure": "a calculated one from the Materials Project"}, "ground_state": {"method": "r²SCAN", "program": "dft", "energy_above_hull_meV_per_atom": 16, "magnetic_order": "none"}, "notes_on_the_results": {"notes": ["The free electrons' plasma energy is 1.52 eV (1.7 across c and 1.1 along c). The plasmon is given for light polarised across c, where the crystal conducts best. That polarisation's ε₁ first rises through zero at 0.31 eV, but with an ε₂ of 17 that is too damped to count as a plasmon. The lowest zero that is sharp, or has little loss, is the plasmon at 11.12 eV.", "Up to 8 eV, the mean ε₂ of the transitions between bands has local peaks of 64 at 1.8 eV and 3.0 at 6.0 eV. For light polarised across c, the ε₂ of the transitions between bands is already over 1 at 0.3 eV, the lowest energy that is looked at, so no onset is given. A clear window, in which it stays under 1 just above the plasmon, is looked for only where the plasmon lies under 5 eV.", "At 633 nm, depending on the polarisation, it reflects 67% across c and 76% along c, a contrast of 9 points.", "The absorption of a small sphere of it in water has no strong, clear peak between 0.5 and 5 eV, but rises to 144 μm² per μm³ by 5 eV. The sphere's plasmon needs ε₁ near −3.5 and a small ε₂.", "From 1.74 eV to 1.91 eV, ε₁ is negative for one polarisation and positive for another. But to count as hyperbolic it has to be larger in size than ε₂ in both, and no such range is 0.05 eV wide. Within that stretch it comes nearest at 1.80 eV, where ε is 16 + 53i across c and −25 + 74i along c."]}, "run_times": {"this_property": ["r²SCAN single point with independent-particle optics (6 atoms, 450 k-points, 90 bands, k·p interpolation between the k-points): 67 s on 4 vCPUs (AMD EPYC)."]}}